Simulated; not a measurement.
{"series": "Ions by the loss of Me from TaMeClₙ, in the gas", "what_changes": "the number of Cl ligands, n", "about": "These values are gathered from the members' own records, and the series may have further members that aren't given here. A pair of members is compared in the methods that have both. The methods disagree on it if two put it in opposite orders, each by more than any stated margin, and it's otherwise too close to tell if one is within that margin. Signs are counted likewise. A percentage is null where the mean size is within the margin. Agreement between methods doesn't show that they're right.", "quantities": [{"quantity": "the threshold at 0 K of dissociative attachment, with the electron on what is lost, in eV", "methods_and_checks": ["A threshold is the least energy that an electron has to bring for the parts at rest, with no barrier or resonance calculated, and a negative one means that the step gives out energy. Single points in PySCF, in a triple-zeta basis with diffuse functions (quadruple zeta for CCSD(T)), on ωB97X-D3(BJ) structures, with a shared spin–orbit shift and, unless the value is vertical, zero-point energy. A member may never have been made. Each ion has the lowest form that any start reached. Other isomers weren't searched for, and may lie lower. Thresholds of attachment aren't checked against measurements."], "members": [{"member": "e⁻ + TaMe → Ta + CH3⁻", "note": "One determinant may give only part of the spin–orbit lowering of the free Ta, so thresholds that produce it may be too high.", "ωB97M-V": 2.42, "PBE0-D3(BJ)": 2.61, "r²SCAN-D4": 2.62, "B2GP-PLYP-D3(BJ)": 2.52, "CCSD(T)": 2.39}, {"member": "e⁻ + TaMeCl → TaCl + CH3⁻", "note": "The methods disagree on the spin of TaMeCl: the doublet is lower in ωB97M-V, by up to 0.07 eV. The relaxed TaMeCl is taken as the quartet in every method. The methods disagree on the spin of TaCl: the quintet is lower in PBE0-D3(BJ) and r²SCAN-D4, by up to 0.22 eV. The relaxed TaCl is taken as the triplet in every method. Its own record has more doubts.", "ωB97M-V": 2.82, "PBE0-D3(BJ)": 3.27, "r²SCAN-D4": 3.32, "B2GP-PLYP-D3(BJ)": 3.06, "CCSD(T)": 2.82}, {"member": "e⁻ + TaMeCl2 → TaCl2 + CH3⁻", "note": "The methods disagree on the spin of TaMeCl2: the singlet is lower in ωB97M-V, by up to 0.02 eV. The relaxed TaMeCl2 is taken as the triplet in every method. The methods disagree on the spin of TaCl2: the doublet is lower in ωB97M-V, by up to 0.03 eV. The relaxed TaCl2 is taken as the quartet in every method.", "ωB97M-V": 3.06, "PBE0-D3(BJ)": 3.08, "r²SCAN-D4": 3.06, "B2GP-PLYP-D3(BJ)": 3.07, "CCSD(T)": 2.91}, {"member": "e⁻ + TaMeCl3 → TaCl3 + CH3⁻", "note": "The methods disagree on the spin of TaCl3: the triplet is lower in PBE0-D3(BJ), by up to 0.03 eV. The relaxed TaCl3 is taken as the singlet in every method. In ωB97M-V, TaCl3 is a mixture of spins (⟨S²⟩ is 0.43, against 0.00 for a pure singlet), and no energy is corrected for that.", "ωB97M-V": 2.74, "PBE0-D3(BJ)": 2.95, "r²SCAN-D4": 2.85, "B2GP-PLYP-D3(BJ)": 2.89, "CCSD(T)": 2.7}, {"member": "e⁻ + TaMeCl4 → TaCl4 + CH3⁻", "ωB97M-V": 2.23, "PBE0-D3(BJ)": 2.39, "r²SCAN-D4": 2.39, "B2GP-PLYP-D3(BJ)": 2.44, "CCSD(T)": 2.28}], "agreement": {"margin": 0.05, "all methods": {"on_each_member's_sign": {"agree": 5, "disagree": 0}, "on_each_pair's_order": {"agree": 9, "disagree": 1}}, "PBE0-D3(BJ) against ωB97M-V": {"on_each_member's_sign": {"agree": 5, "disagree": 0}, "on_each_pair's_order": {"agree": 9, "disagree": 1}, "mean_difference": 0.206, "mean_absolute_difference_as_percent_of_the_mean_size": 7.8, "mean_absolute_difference_in_changes_between_members_as_percent_of_their_mean_size": 44.2}, "r²SCAN-D4 against ωB97M-V": {"on_each_member's_sign": {"agree": 5, "disagree": 0}, "on_each_pair's_order": {"agree": 9, "disagree": 1}, "mean_difference": 0.194, "mean_absolute_difference_as_percent_of_the_mean_size": 7.3, "mean_absolute_difference_in_changes_between_members_as_percent_of_their_mean_size": 52.9}, "B2GP-PLYP-D3(BJ) against ωB97M-V": {"on_each_member's_sign": {"agree": 5, "disagree": 0}, "on_each_pair's_order": {"agree": 9, "disagree": 0, "too_close_to_tell": 1}, "mean_difference": 0.142, "mean_absolute_difference_as_percent_of_the_mean_size": 5.4, "mean_absolute_difference_in_changes_between_members_as_percent_of_their_mean_size": 27.7}, "CCSD(T) against ωB97M-V": {"on_each_member's_sign": {"agree": 5, "disagree": 0}, "on_each_pair's_order": {"agree": 10, "disagree": 0}, "mean_difference": -0.034, "mean_absolute_difference_as_percent_of_the_mean_size": 2.0, "mean_absolute_difference_in_changes_between_members_as_percent_of_their_mean_size": 21.4}}}, {"quantity": "the threshold at 0 K of dissociative ionisation, in eV", "methods_and_checks": ["A threshold is the least energy that an electron has to bring for the parts at rest, with no barrier or resonance calculated, and a negative one means that the step gives out energy. Single points in PySCF, in a triple-zeta basis with diffuse functions (quadruple zeta for CCSD(T)), on ωB97X-D3(BJ) structures, with a shared spin–orbit shift and, unless the value is vertical, zero-point energy. A member may never have been made. Each ion has the lowest form that any start reached. Other isomers weren't searched for, and may lie lower. The check that follows covers only the members that are marked as within it. On 16 measured thresholds of dissociative ionisation (of halomethanes, three hydrides and three carbonyls), ωB97M-V is off by a mean of 0.25 eV (2.1%), which passes the limit of 3% that was set beforehand, as do its trends."], "members": [{"member": "e⁻ + TaMe → Ta⁺ + CH3 + 2 e⁻", "note": "One determinant may give only part of the spin–orbit lowering of the free Ta⁺, so thresholds that produce it may be too high.", "ωB97M-V": 10.18, "PBE0-D3(BJ)": 9.93, "r²SCAN-D4": 9.74, "B2GP-PLYP-D3(BJ)": 10.09, "CCSD(T)": 10.08}, {"member": "e⁻ + TaMeCl → TaCl⁺ + CH3 + 2 e⁻", "note": "The methods disagree on the spin of TaMeCl: the doublet is lower in ωB97M-V, by up to 0.07 eV. The relaxed TaMeCl is taken as the quartet in every method.", "ωB97M-V": 10.49, "PBE0-D3(BJ)": 10.47, "r²SCAN-D4": 10.36, "B2GP-PLYP-D3(BJ)": 10.43, "CCSD(T)": 10.43}, {"member": "e⁻ + TaMeCl2 → TaCl2⁺ + CH3 + 2 e⁻", "note": "The methods disagree on the spin of TaMeCl2: the singlet is lower in ωB97M-V, by up to 0.02 eV. The relaxed TaMeCl2 is taken as the triplet in every method.", "ωB97M-V": 10.83, "PBE0-D3(BJ)": 10.76, "r²SCAN-D4": 10.62, "B2GP-PLYP-D3(BJ)": 10.72, "CCSD(T)": 10.78}, {"member": "e⁻ + TaMeCl3 → TaCl3⁺ + CH3 + 2 e⁻", "ωB97M-V": 10.49, "PBE0-D3(BJ)": 10.39, "r²SCAN-D4": 10.21, "B2GP-PLYP-D3(BJ)": 10.34, "CCSD(T)": 10.35}, {"member": "e⁻ + TaMeCl4 → TaCl4⁺ + CH3 + 2 e⁻", "ωB97M-V": 9.54, "PBE0-D3(BJ)": 9.45, "r²SCAN-D4": 9.28, "B2GP-PLYP-D3(BJ)": 9.41, "CCSD(T)": 9.47}], "agreement": {"margin": 0.05, "all methods": {"on_each_member's_sign": {"agree": 5, "disagree": 0}, "on_each_pair's_order": {"agree": 9, "disagree": 0, "too_close_to_tell": 1}}, "PBE0-D3(BJ) against ωB97M-V": {"on_each_member's_sign": {"agree": 5, "disagree": 0}, "on_each_pair's_order": {"agree": 9, "disagree": 0, "too_close_to_tell": 1}, "mean_difference": -0.106, "mean_absolute_difference_as_percent_of_the_mean_size": 1.0, "mean_absolute_difference_in_changes_between_members_as_percent_of_their_mean_size": 17.0}, "r²SCAN-D4 against ωB97M-V": {"on_each_member's_sign": {"agree": 5, "disagree": 0}, "on_each_pair's_order": {"agree": 9, "disagree": 0, "too_close_to_tell": 1}, "mean_difference": -0.264, "mean_absolute_difference_as_percent_of_the_mean_size": 2.6, "mean_absolute_difference_in_changes_between_members_as_percent_of_their_mean_size": 23.9}, "B2GP-PLYP-D3(BJ) against ωB97M-V": {"on_each_member's_sign": {"agree": 5, "disagree": 0}, "on_each_pair's_order": {"agree": 9, "disagree": 0, "too_close_to_tell": 1}, "mean_difference": -0.108, "mean_absolute_difference_as_percent_of_the_mean_size": 1.0, "mean_absolute_difference_in_changes_between_members_as_percent_of_their_mean_size": 7.6}, "CCSD(T) against ωB97M-V": {"on_each_member's_sign": {"agree": 5, "disagree": 0}, "on_each_pair's_order": {"agree": 9, "disagree": 0, "too_close_to_tell": 1}, "mean_difference": -0.084, "mean_absolute_difference_as_percent_of_the_mean_size": 0.8, "mean_absolute_difference_in_changes_between_members_as_percent_of_their_mean_size": 7.6}}}, {"quantity": "the threshold at 0 K of dissociative attachment, with the electron on what remains, in eV", "methods_and_checks": ["A threshold is the least energy that an electron has to bring for the parts at rest, with no barrier or resonance calculated, and a negative one means that the step gives out energy. Single points in PySCF, in a triple-zeta basis with diffuse functions (quadruple zeta for CCSD(T)), on ωB97X-D3(BJ) structures, with a shared spin–orbit shift and, unless the value is vertical, zero-point energy. A member may never have been made. Each ion has the lowest form that any start reached. Other isomers weren't searched for, and may lie lower. Thresholds of attachment aren't checked against measurements."], "members": [{"member": "e⁻ + TaMe → Ta⁻ + CH3", "note": "One determinant may give only part of the spin–orbit lowering of the free Ta⁻, so thresholds that produce it may be too high.", "ωB97M-V": 2.69, "PBE0-D3(BJ)": 2.4, "r²SCAN-D4": 2.27, "B2GP-PLYP-D3(BJ)": 2.68, "CCSD(T)": 2.47}, {"member": "e⁻ + TaMeCl → TaCl⁻ + CH3", "note": "The methods disagree on the spin of TaMeCl: the doublet is lower in ωB97M-V, by up to 0.07 eV. The relaxed TaMeCl is taken as the quartet in every method. The spin–orbit shift, which is only rough for a transition metal's ions, is 0.33 eV for this value.", "ωB97M-V": 1.75, "PBE0-D3(BJ)": 1.98, "r²SCAN-D4": 1.93, "B2GP-PLYP-D3(BJ)": 1.85, "CCSD(T)": 1.73}, {"member": "e⁻ + TaMeCl2 → TaCl2⁻ + CH3", "note": "The methods disagree on the spin of TaMeCl2: the singlet is lower in ωB97M-V, by up to 0.02 eV. The relaxed TaMeCl2 is taken as the triplet in every method. The methods disagree on the spin of TaCl2⁻: the singlet is lower in r²SCAN-D4, by up to 0.10 eV. The relaxed TaCl2⁻ is taken as the triplet in every method.", "ωB97M-V": 1.41, "PBE0-D3(BJ)": 1.66, "r²SCAN-D4": 1.73, "B2GP-PLYP-D3(BJ)": 1.46, "CCSD(T)": 1.34}, {"member": "e⁻ + TaMeCl3 → TaCl3⁻ + CH3", "note": "The doublet of TaCl3⁻ lies too close to its quartet to be sure of its spin.", "ωB97M-V": 1.52, "PBE0-D3(BJ)": 1.46, "r²SCAN-D4": 1.44, "B2GP-PLYP-D3(BJ)": 1.6, "CCSD(T)": 1.45}, {"member": "e⁻ + TaMeCl4 → TaCl4⁻ + CH3", "note": "The singlet of TaCl4⁻ lies too close to its triplet to be sure of its spin.", "ωB97M-V": 0.36, "PBE0-D3(BJ)": 0.53, "r²SCAN-D4": 0.56, "B2GP-PLYP-D3(BJ)": 0.64, "CCSD(T)": 0.51}], "agreement": {"margin": 0.05, "all methods": {"on_each_member's_sign": {"agree": 5, "disagree": 0}, "on_each_pair's_order": {"agree": 9, "disagree": 1}}, "PBE0-D3(BJ) against ωB97M-V": {"on_each_member's_sign": {"agree": 5, "disagree": 0}, "on_each_pair's_order": {"agree": 9, "disagree": 1}, "mean_difference": 0.06, "mean_absolute_difference_as_percent_of_the_mean_size": 12.9, "mean_absolute_difference_in_changes_between_members_as_percent_of_their_mean_size": 27.4}, "r²SCAN-D4 against ωB97M-V": {"on_each_member's_sign": {"agree": 5, "disagree": 0}, "on_each_pair's_order": {"agree": 9, "disagree": 1}, "mean_difference": 0.04, "mean_absolute_difference_as_percent_of_the_mean_size": 15.5, "mean_absolute_difference_in_changes_between_members_as_percent_of_their_mean_size": 35.2}, "B2GP-PLYP-D3(BJ) against ωB97M-V": {"on_each_member's_sign": {"agree": 5, "disagree": 0}, "on_each_pair's_order": {"agree": 10, "disagree": 0}, "mean_difference": 0.1, "mean_absolute_difference_as_percent_of_the_mean_size": 6.7, "mean_absolute_difference_in_changes_between_members_as_percent_of_their_mean_size": 12.6}, "CCSD(T) against ωB97M-V": {"on_each_member's_sign": {"agree": 5, "disagree": 0}, "on_each_pair's_order": {"agree": 10, "disagree": 0}, "mean_difference": -0.046, "mean_absolute_difference_as_percent_of_the_mean_size": 6.9, "mean_absolute_difference_in_changes_between_members_as_percent_of_their_mean_size": 15.8}}}]}